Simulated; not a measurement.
{"formula": "NbNi5Pt6", "space_group": "Cmmm", "property": "electric field gradients and quadrupole couplings", "method": {"name": "r²SCAN", "program": "our DFT code", "known_error": "These runs use our DFT code's usual PAW data, as the ground state did."}, "notes": ["The gradients are for atoms at rest. Vzz is the tensor's principal value of largest size. A coupling is the size of eQVzz/h, for the isotope's tabulated quadrupole moment Q (Stone, IAEA, INDC(NDS)-0833, 2021). A site's number counts its element's sites in the structure's order.", "Spin–orbit coupling is left out, which can move the gradients at and beside Pt. In our tests it moved some heavy elements' by next to nothing, and Bi's in Bi₂Se₃ by over half.", "The gradients are those of the magnetic state, whose order, uneven filling of the orbitals or slight distortion can give a site a gradient or an asymmetry that the structure's symmetry forbids. Where it makes a site's atoms differ, the largest is given. An NQR line leaves out the hyperfine field of that order, which would split it.", "The remaining notes are on the crystal's structure and ground state.", "r²SCAN can give a metal moments that are too large, or that the real one lacks, and can choose the wrong order."], "caution": "Some of these results are doubtful; see the notes after them.", "structure": {"cell": {"a": 3.849, "b": 11.504, "c": 7.374}, "sites": [["Nb", "2a", 0, 0, 0], ["Ni", "2d", 0, 0, 0.5], ["Ni", "4i", 0, 0.3331, 0], ["Ni", "4j", 0, 0.3399, 0.5], ["Pt", "4l", 0, 0.5, 0.2503], ["Pt", "8n", 0, 0.1687, 0.2551]], "relaxed_in": "r²SCAN", "starting_structure": "a calculated one from the Alexandria database"}, "values": {"sites": {"Nb": {"Vzz_1e21_V_per_m2": -3.02, "asymmetry": 0.97, "isotope": "93Nb", "quadrupole_coupling_size_MHz": 23.4, "highest_NQR_line_MHz": 3.58}, "Ni1": {"Vzz_1e21_V_per_m2": -6.82, "asymmetry": 0.98, "isotope": "61Ni", "quadrupole_coupling_size_MHz": 26.7, "highest_NQR_line_MHz": 15.4}, "Ni2": {"Vzz_1e21_V_per_m2": -1.97, "asymmetry": 0.08, "isotope": "61Ni", "quadrupole_coupling_size_MHz": 7.73, "highest_NQR_line_MHz": 3.87}, "Ni3": {"Vzz_1e21_V_per_m2": -3.45, "asymmetry": 0.1, "isotope": "61Ni", "quadrupole_coupling_size_MHz": 13.5, "highest_NQR_line_MHz": 6.77}, "Pt1": {"Vzz_1e21_V_per_m2": 9.4, "asymmetry": 0.36, "Vzz_axis": "along c"}, "Pt2": {"Vzz_1e21_V_per_m2": 8.74, "asymmetry": 0.05, "Vzz_axis": "at 51° to its shortest bond (to Ni)"}}}, "ground_state": {"method": "r²SCAN", "program": "our DFT code", "energy_above_hull_meV_per_atom": 13, "magnetic_order": "ferromagnetic"}, "notes_on_the_results": {"notes": ["By Löwdin's projections in our DFT code, Pt1's d orbitals hold 8.95 electrons, and dxy + dx²−y² − (dxz + dyz)/2 − dz² is −0.02, with z along the axis of Vzz; Pt2's d orbitals hold 8.99 electrons, and dxy + dx²−y² − (dxz + dyz)/2 − dz² is −0.03, with z along the axis of Vzz. These counts move charge from anions to cations, so they compare only between sites with like neighbours, and to about 0.03 electron. A positive imbalance makes Vzz more positive, but uneven p orbitals, which aren't counted, often outweigh it.", "The gradient at Pt1 and Pt2 is what is left of large parts that cancel.", "The gradient at Ni1, Ni2 and Ni3 is less sure than the known error says. In our repeats of gradients over 0.3 × 10²¹ V/m² that passed our other checks, our DFT code's and VASP's sizes differed by over a quarter at 17 of 48 sites of Ni, against 4% of the sites of most other elements.", "At Nb, Ni1, Ni2 and Ni3, a coarser mesh of k-points may change the gradient by up to a quarter, or by 0.04 × 10²¹ V/m² where it is small.", "We haven't compared a gradient at Pt1 and Pt2 with measurement, so the known error doesn't cover it.", "Where the asymmetry is near 1, Vzz's sign and axis say little."]}, "run_times": {"this_property": ["Our DFT code, r²SCAN single point with electric field gradients (12 atoms, 1,152 k-points, spin-polarised): 92 s on 16 vCPUs (Intel Xeon).", "Our DFT code, r²SCAN single point with electric field gradients on a coarser k-mesh as a check (12 atoms, 540 k-points, spin-polarised): 2.3 min on 16 vCPUs (Intel Xeon).", "Our DFT code, r²SCAN single point (12 atoms, 540 k-points, spin-polarised): 75 s on 16 vCPUs (AMD EPYC).", "Together these used 81 vCPU-minutes."]}}